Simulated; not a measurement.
{"formula": "BaZnPF", "space_group": "P4/nmm", "property": "a calculation that gave no result", "of": {"calculation": "the electrons' response", "settings": {"functional": "hse06"}}, "method": {"name": "the electrons' response in HSE06, for the crystal as relaxed in r²SCAN", "program": "dft"}, "structure": {"origin_choice": 2, "cell": {"a": 4.142, "c": 9.497}, "sites": [["Ba", "2c", 0.25, 0.25, 0.3312], ["Zn", "2a", 0.75, 0.25, 0], ["P", "2c", 0.25, 0.25, 0.8532], ["F", "2b", 0.75, 0.25, 0.5]], "relaxed_in": "r²SCAN", "starting_structure": "a measured one from the Crystallography Open Database"}, "ground_state": {"method": "r²SCAN", "program": "dft", "energy_above_hull_meV_per_atom": 0, "magnetic_order": "none"}, "notes_on_the_results": {"notes": ["It was stopped before it finished.", "The remaining notes are on the crystal's structure and ground state.", "At its size, the gap in r²SCAN is typically 20 to 40% too narrow, by our tests, and can be under half the real one."]}, "run_times": {"this_calculation": ["HSE06 single point (8 atoms, 64 k-points): 32 s on 16 vCPUs (Intel Xeon).", "HSE06 DFPT permittivity and Born charges with their ground state (8 atoms, 64 k-points): 5.0 min on 16 vCPUs (Intel Xeon).", "HSE06 DFPT permittivity and Born charges with their ground state, unfinished (8 atoms, 216 k-points): 5.0 h on 16 vCPUs (AMD EPYC).", "Together these used 81 vCPU-hours."]}}